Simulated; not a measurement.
{"step": "Ru(dmpd)2* → Ru(CH3C(CH)CHC(CH2)CH3)(dmpd)* + H*", "covered_by": "H*, 8 in the cell, or 5.0 a nm²", "abbreviations": {"dmpd": "2,4-dimethylpentadienyl, C7H11"}, "face": "Ru(0001)", "about": "Part of a network of reactions for the thermal atomic layer deposition of Ru on itself. The slab was cut from the crystal at rev-vdW-DF2's lattice (a = 2.711, c = 4.276 Å), and is 6.4 Å thick, with its lowest 50% of atoms held. In rev-vdW-DF2's tests of this slab with Cl, CO and an adatom, a finer k-mesh than the energies' moved an energy of adsorption by up to 0.01 eV (0.5%), a wider cell (where the site was the same) by 0.01 eV (0.6%), and more held layers by 0.07 eV (3.3%), where the percentages are of those energies' mean size.", "method": "Plane-wave PAW DFT in our DFT code. rev-vdW-DF2 made the structures and vibrations, from starts that learned potentials proposed, and r²SCAN+rVV10, optB88-vdW and RPBE are single points on those structures. optB88-vdW is close kin to rev-vdW-DF2, so their agreement shows little. RPBE has no dispersion, so it binds large fragments too weakly, to the slab and to each other. A star marks what is adsorbed. Energies are electronic, with no zero-point energy unless they say so. PET-MAD ran with D3 dispersion. The slab is Ru100, with its lowest 50 atoms held, in a cell of 1.59 nm² by 27.5 Å, with a dipole correction. Its k-mesh is 2×2 shifted for structures and 3×3 shifted for energies, which are extrapolated from a Gaussian smearing of 0.2 eV. Each energy had a search for lower electronic states. rev-vdW-DF2's also tested for a magnet, and the other methods have spin only where it found one. In a bond or a structure the slab's atoms are marked (s) and the layer's (l), and z is from the slab's highest atom under the layer alone. Atoms count as bonded within 1.22 times the sum of their covalent radii plus 0.1 Å, and hollows of different stacking aren't told apart. Wavenumbers are with the slab held still, so by the reduced mass the stretch of a bond to one of its atoms is too low, by up to about half where that atom is much the lighter. The layer is held still too, so the stretch of a heavy atom's bond to one of its light atoms can be several times too low. The layer's copies are spectators, and whatever the equation names is added to them. Every structure has that same count, which stay whole on the slab but are arranged anew, and its energy is taken against the layer alone, as its own search arranged it, which needn't be the lowest way. What is added can squeeze the spectators into the rest of a small cell, which can cost more than on a wide face at this coverage. Only a metal atom that is added, bare or in a complex, may bond to spectators, and not if one of its ligands is their like. Any other bond to one counts as another species, and so as another step. Whether such a layer would form, or last at a process's temperature, isn't tested here. Each reactant and product is at its lowest found, in a cell of its own with the whole layer. But Ru(dmpd)2* was sought by landing the free molecule, so a lower form may lie behind a barrier. A path may pass through such a form, and the values still count from the given one.", "the_layer_alone_in_rev-vdW-DF2": {"copies_by_their_bonds": {"H to 3 Ru": 8}}, "search": "The learned potential PET-MAD began 18 scans and 40 guesses with the bonds half made, tried tops in 80 further arrangements of the spectators, and refined the lowest. A further search put DFT's top on the clean face among the spectators. Another search began from a low pose of Ru(dmpd)2* that DFT had relaxed. DFT tried only the lowest few paths, and a lower one may exist. Moves between sites, of the spectators too, are taken to be faster than the step.", "known_errors": ["Against 15 barriers of small molecules on Ru, Rh, Ir and NiAl, derived from measurements (three are those of functionals that match molecular beams, one of them RPBE), the mean absolute error was 0.41 eV (46% of the mean size) in rev-vdW-DF2, 0.50 (55%) in r²SCAN+rVV10, 0.35 (39%) in optB88-vdW and 0.16 (18%) in RPBE. On average rev-vdW-DF2 put the 7 from the gas 0.56 eV (77%) too low, the 5 splittings on the surface 0.29 eV (31%) too low and the 3 recombinations 0.28 eV (22%) too high. In rev-vdW-DF2, 29 differences between them of over 0.2 eV (0.87 on average) were 58% off, and 86% had the right sign. So rev-vdW-DF2 missed our pass mark (0.2 eV and 25%, with differences under 50% off and 85% right in sign). RPBE met it. Trends between faces are barely tested. No measured case had a halogen, a precursor or a large ligand, or was on Mo or a silicide.", "In all 26 whole reactions that were checked against tabulated enthalpies (of metal halides, carbonyls and RuO₄), all four methods put the way from the gaseous precursor to the film too far uphill, by a mean 1.6 to 1.9 eV a molecule (47% to 57% of the mean size). Their spread doesn't show this error, and how it's shared among the steps is unknown.", "That check is of clean faces. Among spectators only two values were checked, water's binding among O on Ru and CO's barrier to burning among O on Rh (with 0.44 of a layer, against the measured 0.5), and the mean absolute error was 0.18 eV (20% of the mean size) in rev-vdW-DF2, 0.33 (37%) in r²SCAN+rVV10, 0.18 (21%) in optB88-vdW and 0.27 (30%) in RPBE. These are too few for a pass.", "A lower arrangement may exist. A fragment that is no step's reactant has seldom had such a start.", "Of 161 random states and tops on covered faces, a search twice as long from another seed found one lower by over 0.1 eV for 29 (18%), by 1.12 eV at most, and only a higher one for 25. It found one for 1 of the 2 that had none.", "In 14 random cases with no spin in the narrower cells, VASP's r²SCAN+rVV10 gave the saddles' heights over their two ends within 0.008 eV of this program's on average (1.0% of their mean size), and 0.04 eV at worst."], "outcome": "The top is a saddle that was converged on DFT's forces, with a negative curvature along its mode. DFT relaxations from its two sides gave the structures before and after it. Those could stop at 0.05 eV/Å, so either may be a shelf and no true minimum.", "top_above_the_reactants_eV": {"covered": {"rev-vdW-DF2": 0.22, "r²SCAN+rVV10": 0.25, "optB88-vdW": 0.29, "RPBE": 0.38, "range": "0.16 eV, 56% of their mean size (0.07 eV without RPBE)"}, "clean": {"rev-vdW-DF2": 0.23, "r²SCAN+rVV10": 0.25, "optB88-vdW": 0.29, "RPBE": 0.35}}, "top_above_the_free_molecule_eV": {"covered": {"rev-vdW-DF2": -1.11, "r²SCAN+rVV10": -1.56, "optB88-vdW": -1.03, "RPBE": 1.48, "range": "3.04 eV, 235% of their mean size (0.53 eV without RPBE)", "signs": "differ, but only by RPBE's"}, "clean": {"rev-vdW-DF2": -1.23, "r²SCAN+rVV10": -1.71, "optB88-vdW": -1.13, "RPBE": 1.31}}, "rise_of_the_top_from_the_clean_face_eV": {"rev-vdW-DF2": 0.12, "r²SCAN+rVV10": 0.15, "optB88-vdW": 0.1, "RPBE": 0.18, "range": "0.08 eV, 58% of their mean size (0.05 eV without RPBE)", "signs": "agree"}, "rates": {"about": "By transition-state theory, at kT/h over the highest in free energy of the top and the two sides, with no tunnelling, diffusion or count of equivalent paths. Where two fragments meet, a constant is per site, and is to be multiplied by both coverages. The adsorbate's atoms vibrate harmonically on a rigid slab, with imaginary modes and those under 50 cm⁻¹ raised to that, which understates the entropy of what is loosely bound. They leave out the layer's own vibrations and the entropy of its arrangements. The products apart have no energy here, so no rise to them is counted.", "°C": [200, 300, 400], "forward": {"rev-vdW-DF2_zero_point_change_to_the_top_eV": -0.15, "rev-vdW-DF2_prefactor_over_the_top_at_300_°C_per_s": "1.0e+13", "log10_rate_constant_per_s": {"rev-vdW-DF2": [12.2, 12.4, 12.5], "r²SCAN+rVV10": [11.9, 12.2, 12.3], "optB88-vdW": [11.5, 11.8, 12.0], "RPBE": [10.5, 11.0, 11.3], "range": [1.7, 1.4, 1.2], "range_without_RPBE": [0.7, 0.6, 0.5]}}, "from_the_gas": {"about": "Of an ideal gas that is trapped at every collision, and then either leaves or takes this step, on 15 sites a nm². It assumes a free way to where the path begins, which may be a ready hole in the layer, so the real chance may be orders of magnitude lower.", "collisions_per_site_and_s_at_10_Pa": [4700.0, 4300.0, 4000.0], "log10_chance_per_collision_if_the_way_in_is_free": {"rev-vdW-DF2": [0.0, 0.0, 0.0], "r²SCAN+rVV10": [0.0, 0.0, 0.0], "optB88-vdW": [0.0, 0.0, 0.0], "RPBE": [-18.1, -15.7, -13.9], "range": [18.1, 15.7, 13.9], "range_without_RPBE": [0.0, 0.0, 0.0]}}}, "in_rev-vdW-DF2": {"apart": {"Ru(dmpd)2*": "C to 1 Ru (×2); C to 3 Ru", "H*": "H to 3 Ru"}, "along_the_path": {"before": {"eV_against_the_top_on_the_structures_mesh": -0.24, "parting_C31–H32_Å": 1.16, "bonded": "C to 1 Ru (×2); C to 3 Ru"}, "top": {"eV_against_the_top_on_the_structures_mesh": 0.0, "parting_C31–H32_Å": 1.56, "bonded": "C to 1 Ru (×2); C to 3 Ru; H to 1 Ru (×2)"}, "after": {"eV_against_the_top_on_the_structures_mesh": -0.88, "parting_C31–H32_Å": 3.19, "bonded": "C to 1 Ru (×2); C to 3 Ru; H to 3 Ru; H to 1 Ru"}}, "at_the_top": {"bonds_to_the_slab_Å": {"C20–Ru(s)": [2.25], "C30–Ru(s)": [2.37], "C31–Ru(s)": [2.12, 2.12, 2.25], "H32–Ru(s)": [1.76], "H33–Ru(s)": [1.9]}, "own_bonds_Å": {"Ru1–C2": 2.16, "Ru1–C5": 2.17, "C2–C5": 1.43, "C5–C6": 1.51, "Ru1–C10": 2.21, "C5–C10": 1.44, "Ru1–C12": 2.18, "C10–C12": 1.43, "Ru1–C13": 2.12, "C12–C13": 1.44, "C12–C16": 1.5, "Ru1–C20": 2.34, "Ru1–C23": 2.24, "C20–C23": 1.44, "C23–C24": 1.5, "Ru1–C28": 2.21, "C23–C28": 1.41, "Ru1–C30": 2.49, "C28–C30": 1.46, "C30–C31": 1.48, "C31–H33": 1.18, "C30–C34": 1.52}, "bader_charge_e": -0.17, "bader_charges_e": {"Ru1": 0.69, "C2": -0.11, "C5": -0.07, "C6": 0.02, "C10": -0.1, "C12": -0.06, "C13": -0.1, "C16": 0.02, "C20": -0.27, "C23": -0.05, "C24": 0.03, "C28": -0.1, "C30": -0.12, "C31": -0.38, "C34": 0.01}, "work_function_eV": {"the_layer_alone": 5.3, "with_it": 3.96}, "wavenumbers_cm-1": "734i 37 45 51 63 73 98 109 118 142 157 160 173 179 185 204 224 237 257 272 282 316 328 367 379 392 403 409 418 433 448 459 472 509 521 539 554 591 617 676 772 816 824 845 851 853 867 875 910 921 937 961 970 973 980 990 992 1000 1009 1010 1012 1044 1051 1104 1181 1182 1240 1267 1275 1318 1329 1340 1344 1354 1356 1358 1365 1381 1415 1417 1419 1420 1424 1432 1433 1438 1445 1469 1478 1482 2179 2564 2889 2903 2922 2928 2959 2977 2984 2986 2992 3000 3006 3014 3014 3027 3031 3040 3045 3081 3107", "to_the_nearest_spectators_Å": ["H22–H(l) 2.67", "H9–H(l) 2.69", "H11–H(l) 2.94"], "structure_Å": "Ru1 0.00 0.00 3.69; C2 1.20 -0.36 5.46; H3 0.62 -0.12 6.35; H4 2.22 0.03 5.50; C5 1.05 -1.59 4.75; C6 2.25 -2.32 4.21; H7 3.10 -1.64 4.06; H8 2.57 -3.08 4.95; H9 2.04 -2.84 3.26; C10 -0.25 -2.09 4.38; H11 -0.25 -2.98 3.73; C12 -1.49 -1.39 4.48; C13 -1.55 -0.11 5.13; H14 -1.19 0.03 6.15; H15 -2.46 0.47 4.92; C16 -2.68 -1.95 3.74; H17 -2.39 -2.60 2.91; H18 -3.30 -2.53 4.44; H19 -3.31 -1.14 3.35; C20 -1.36 1.20 2.22; H21 -1.02 0.15 1.94; H22 -2.42 1.22 2.50; C23 -0.52 2.07 3.00; C24 -1.17 3.20 3.74; H25 -2.14 2.90 4.17; H26 -1.37 4.02 3.02; H27 -0.52 3.60 4.53; C28 0.88 1.93 3.06; H29 1.38 2.64 3.73; C30 1.82 1.06 2.37; C31 1.62 -0.11 1.48; H32 0.38 -0.99 1.81; H33 2.46 -0.87 1.78; C34 3.23 1.22 2.93; H35 3.97 0.62 2.37; H36 3.28 0.91 3.98; H37 3.54 2.27 2.87; Ru(s) -1.09 1.41 -0.01; Ru(s) 1.69 1.43 0.03; Ru(s) 0.30 -0.95 0.06; Ru(s) 3.05 -0.95 -0.03; H(l) -3.75 3.00 1.03; H(l) 3.01 -4.06 1.06; H(l) 0.28 -4.08 1.06"}}, "notes": ["In RPBE the reactant lies above the free molecule at this structure, so barriers and rates from that state mean little there."], "doubts": ["The barrier to getting through the layer from the gas has no estimate here, and may be what limits this step."], "run_times": ["a search for a fragment's layers with the learned potential PET-MAD (138 atoms): 2,236 s on 16 vCPUs (AMD EPYC).", "anneals by molecular dynamics, and relaxations with a learned potential, and not DFT (108 atoms): 97 s on one shared H100.", "relaxations with a learned potential, and not DFT (108 atoms): 1 s on one shared H100.", "rev-vdW-DF2 relaxation of a slab in our DFT code, 5 runs (108 atoms): 61 to 298 s each on 16 vCPUs (AMD EPYC, Intel Xeon).", "rev-vdW-DF2 single point on a slab in our DFT code, with a search for lower electronic states, 4 runs (108 to 145 atoms): 52 to 1,492 s each on 16 vCPUs (AMD EPYC, Intel Xeon).", "a search for a fragment's poses with the learned potential PET-MAD (137 atoms): 585 s on 16 vCPUs (AMD EPYC).", "a search for a step's saddles with the learned potential PET-MAD, 4 runs (137 to 145 atoms): 751 to 2,437 s each on 16 vCPUs (AMD EPYC, Intel Xeon).", "a search for a fragment's poses among spectators with the learned potential PET-MAD (145 atoms): 824 s on 16 vCPUs (Intel Xeon).", "rev-vdW-DF2 search for a saddle and its ends in our DFT code, with the learned potential PET-MAD choosing the steps, 4 runs (145 atoms): 1,801 to 4,384 s each on 16 vCPUs (AMD EPYC, Intel Xeon).", "r²SCAN+rVV10 single point on a slab in our DFT code, with a search for lower electronic states, 2 runs (108 to 145 atoms): 416 to 1,690 s each on 16 vCPUs (AMD EPYC, Intel Xeon).", "optB88-vdW single point on a slab in our DFT code, with a search for lower electronic states, 2 runs (108 to 145 atoms): 87 to 129 s each on 16 vCPUs (AMD EPYC, Intel Xeon).", "RPBE single point on a slab in our DFT code, with a search for lower electronic states, 2 runs (108 to 145 atoms): 66 to 116 s each on 16 vCPUs (AMD EPYC).", "rev-vdW-DF2 force constants of an adsorbate by finite differences in our DFT code, 7 runs (145 atoms): 1,127 to 1,692 s each on 16 vCPUs (AMD EPYC, Intel Xeon)."]}